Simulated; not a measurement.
{"formula": "CuMg(SeO3)2", "space_group": "C2/m", "property": "phonon spectrum", "method": {"name": "harmonic phonons by finite displacements in r²SCAN", "program": "The DFT code for the forces and phonopy 4.13 for the dynamical matrices, with our own scripts for the force constants, their interpolation and the sums", "known_error": "In our tests of r²SCAN on magnetic insulators, mostly with a U, the highest optical frequency at Γ, without any longitudinal shift, was typically 1% from the measured one and at worst 35% (17 crystals), and the entropy, which lacks the spins' part, up to 22% too low (4). Those tests had phonopy's usual interpolation, and not this one, which hasn't been tested against measurement. It's least sure for the softest sound waves, which it can make too stiff or too soft, and so for the displacements, above all in layers, chains or molecules."}, "notes": ["The force constants are from frozen waves at 8 distinct wavevectors, on a superlattice that is at least 9 Å across.", "Its magnetic state has less symmetry than its space group, as has any distortion that comes with it, which can split modes, and where it makes two kinds of one named point, the softer is listed.", "The LO–TO splitting is from Born charges and ε∞ found by perturbation theory with PBEsol+U, on the crystal as relaxed in PBEsol+U, with a U of 7 eV on Cu, so the longitudinal modes and the highest frequency are less sure than the rest.", "The optical frequencies at Γ are without the shift of the longitudinal modes.", "On a superlattice under 10 Å across the displacements may be off by 5% or more, since it has few of the long waves on which they rest.", "The sums over the modes are given whether or not the crystal survives to each temperature, and leave out anharmonicity, thermal expansion and the spins' part.", "An instability between the calculated wavevectors could be missed, as could a weak one to a uniform strain.", "The Debye temperature is that of a Debye spectrum with the same mean frequency, and can lie far from the usual one, which rests on the sound waves.", "Wavevectors q are in the reciprocal axes of the conventional cell.", "The remaining notes are on the crystal's structure and ground state.", "r²SCAN binds monovalent Cu in oxides too weakly against divalent Cu and the metal, by about 0.1 eV for each Cu atom in our test against measurement. So it makes Cu₂O unstable against CuO and Cu, though the real one is stable.", "r²SCAN can choose the wrong magnetic order, or give one to a crystal that really has none."], "caution": "The crystal's structure or ground state is in some doubt; see the notes after the results.", "structure": {"cell": {"a": 8.3, "b": 5.286, "c": 6.196, "beta": 93.5}, "sites": [["Cu", "2a", 0, 0, 0], ["Mg", "2c", 0, 0, 0.5], ["Se", "4i", 0.3442, 0, 0.7939], ["O", "4i", 0.2435, 0, 0.5587], ["O", "8j", 0.0221, 0.2484, 0.2308]], "relaxed_in": "r²SCAN", "starting_structure": "a calculated one from the Open Quantum Materials Database"}, "values": {"has_imaginary_modes": false, "highest_frequency_cm-1": 954, "optical_frequencies_at_gamma_cm-1": [111, 136, 141, 146, 146, 169, 178, 197, 259, 277, 308, 310, 315, 333, 365, 372, 419, 428, 486, 538, 547, 601, 610, 716, 732, 912, 928], "highest_longitudinal_frequency_at_gamma_cm-1": 954, "frequencies_at_zone_boundary_cm-1": {"q = (0, 0, 1/2)": [53, 77, 81, 86, 101, 119, 136, 166, 176, 188, 237, 254, 269, 277, 292, 347, 350, 374, 390, 412, 430, 476, 555, 571, 603, 609, 723, 734, 928, 942], "q = (1/2, 1/2, 0)": [54, 99, 101, 116, 116, 140, 165, 167, 202, 226, 236, 255, 258, 269, 297, 317, 339, 350, 360, 419, 481, 482, 492, 564, 668, 682, 708, 752, 921, 922], "q = (1, 0, 1/2)": [63, 74, 97, 119, 122, 146, 164, 174, 175, 193, 207, 222, 253, 291, 292, 298, 319, 375, 378, 436, 443, 476, 539, 569, 610, 615, 749, 767, 921, 931], "q = (1, 0, 0)": [63, 74, 83, 111, 134, 154, 160, 166, 174, 176, 199, 211, 246, 307, 317, 319, 335, 354, 368, 401, 448, 494, 550, 556, 606, 618, 757, 771, 926, 931], "q = (1/2, 1/2, 1/2)": [83, 91, 94, 116, 133, 147, 157, 194, 211, 218, 227, 242, 247, 296, 306, 318, 321, 329, 379, 395, 471, 494, 535, 535, 668, 689, 715, 728, 917, 928]}, "dispersion_cm-1": {"(ζ, 0, 0)": {"ζ = 0": [0, 0, 0, 111, 136, 141, 146, 148, 169, 178, 197, 259, 281, 308, 310, 329, 333, 365, 386, 419, 448, 486, 543, 547, 601, 610, 732, 770, 928, 933], "ζ = 1/2*": [45, 50, 65, 121, 134, 134, 150, 169, 174, 176, 194, 238, 247, 307, 321, 325, 339, 354, 389, 409, 439, 491, 542, 558, 603, 615, 746, 770, 927, 932], "ζ = 1": [63, 74, 83, 111, 134, 154, 160, 166, 174, 176, 199, 211, 246, 307, 317, 319, 335, 354, 368, 401, 448, 494, 550, 556, 606, 618, 757, 771, 926, 931]}, "(0, ζ, 0)": {"ζ = 0": [0, 0, 0, 111, 136, 142, 146, 146, 169, 178, 209, 264, 277, 308, 315, 333, 335, 365, 372, 419, 428, 488, 538, 547, 601, 716, 732, 750, 912, 928], "ζ = 1/2*": [55, 83, 110, 121, 129, 132, 160, 165, 206, 219, 227, 250, 259, 296, 305, 315, 328, 341, 373, 404, 480, 483, 507, 558, 668, 690, 699, 756, 917, 925], "ζ = 1": [63, 74, 83, 111, 134, 154, 160, 166, 174, 176, 199, 211, 246, 307, 317, 319, 335, 354, 368, 401, 448, 494, 550, 556, 606, 618, 757, 771, 926, 931]}, "(0, 0, ζ)": {"ζ = 0": [0, 0, 0, 111, 136, 141, 146, 146, 169, 178, 197, 259, 280, 308, 310, 315, 333, 365, 408, 419, 430, 486, 547, 571, 601, 610, 726, 732, 928, 939], "ζ = 1/4*": [33, 42, 65, 101, 116, 130, 142, 163, 166, 182, 223, 250, 277, 295, 300, 332, 343, 368, 401, 416, 430, 481, 551, 571, 602, 610, 724, 734, 928, 941], "ζ = 1/2": [53, 77, 81, 86, 101, 119, 136, 166, 176, 188, 237, 254, 269, 277, 292, 347, 350, 374, 390, 412, 430, 476, 555, 571, 603, 609, 723, 734, 928, 942]}}, "density_of_states": {"bin_width_cm-1": 50, "percent_of_modes": [1, 7, 12, 11, 8, 8, 11, 5, 5, 5, 4, 3, 4, 3, 5, 2, 0, 0, 7, 0]}, "mean_frequency_cm-1": 369, "mean_frequency_by_element_cm-1": {"Cu": 212, "Mg": 293, "Se": 254, "O": 447}, "debye_temperature_of_the_mean_frequency_K": 709, "widest_gap_cm-1": 141, "branch_groups": [{"branches": 24, "range_cm-1": [0, 586], "kinetic_energy_percent": {"O": 54, "Se": 22, "Cu": 12, "Mg": 12}}, {"branches": 4, "range_cm-1": [601, 771], "kinetic_energy_percent": {"O": 86, "Se": 13}}, {"branches": 2, "range_cm-1": [912, 954], "kinetic_energy_percent": {"O": 86, "Se": 14}}], "zero_point_energy_meV_per_atom": 68.7, "vibrational_free_energy_meV_per_atom": {"50 K": 68, "100 K": 67, "200 K": 57, "298 K": 39, "600 K": -49, "1000 K": -222}, "vibrational_entropy_J_per_K_mol_atoms": {"50 K": 1.6, "100 K": 5.5, "200 K": 13.6, "298 K": 20.4, "600 K": 35.1, "1000 K": 47.2}, "isochoric_heat_capacity_J_per_K_mol_atoms": {"50 K": 3.3, "100 K": 8.4, "200 K": 15.1, "298 K": 18.8, "600 K": 22.9, "1000 K": 24.1}, "isochoric_specific_heat_at_298_K_J_per_g_K": 0.549, "mean_on_site_force_constant_N_per_m": {"Cu": 229, "Mg": 139, "Se": 563, "O": 245}, "rms_displacement_along_one_axis_at_298_K_Å": {"Cu": 0.09, "Mg": 0.095, "Se": 0.088, "O": 0.104}, "rms_displacement_along_one_axis_at_0_K_Å": {"Cu": 0.042, "Mg": 0.054, "Se": 0.04, "O": 0.06}, "rms_displacement_by_axis_at_298_K_Å": {"Cu": {"a": 0.113, "b": 0.072, "c": 0.083}, "Mg": {"a": 0.101, "b": 0.098, "c": 0.087}, "Se": {"a": 0.096, "b": 0.08, "c": 0.088}, "O": {"a": 0.119, "b": 0.092, "c": 0.102}}}, "ground_state": {"method": "r²SCAN", "program": "dft", "energy_above_hull_meV_per_atom": 38, "magnetic_order": "antiferromagnetic"}, "notes_on_the_results": {"notes": ["For the interpolation, each force constant, apart from the dipoles' part, which is summed by Ewald's method, is shared among its pair's periodic images, with weights that fall as the seventh power of their distance, and the shares are then adjusted to meet Born and Huang's conditions of rotational invariance and zero stress. That leaves the modes at the superlattice's own wavevectors as they were calculated.", "The zone's boundary is listed only where a wave doubles the cell. The softest mode there has 52% of its kinetic energy on Se, 37% on O and 11% on Mg, and moves the atoms mostly along a.", "The forces are those of its calculated antiferromagnetic order at 0 K.", "The dispersion's lines are in the reciprocal axes of the conventional cell, and run from Γ up to the wave that doubles the primitive cell. A point with * is interpolated, which is least sure for the lowest branches, and can make a real mode imaginary, or an imaginary one real. At ζ = 0 the longitudinal modes have their shift for that direction. On a superlattice under 10 Å across, a low mode with * can be off by half or more, as one was in our test of HfVGe. The moments make some equivalent directions unlike. Each line is only one of those, and its indices don't say which.", "The remaining notes are on the crystal's structure and ground state.", "Without a U, the gap in r²SCAN of a compound with moments on an open d shell can be several times too narrow."]}, "run_times": {"this_property": ["r²SCAN single point, 153 runs (spin-polarised): from 12 s (20 atoms, 96 k-points) to 58 s (40 atoms, 48 k-points) on 16 vCPUs, summing to 86 min.", "PBEsol+U single point, 4 runs (20 atoms, spin-polarised): from 11 s (24 k-points, light settings) to 15 s (45 k-points) on 4 vCPUs (AMD EPYC), summing to 51 s.", "PBEsol+U single point (20 atoms, 160 k-points, spin-polarised): 19 s on 16 vCPUs (AMD EPYC).", "PBEsol+U search for the lowest filling of the orbitals, 2 runs (20 atoms, 12 k-points, spin-polarised, light settings): 7 to 16 s each on 4 vCPUs (AMD EPYC).", "PBEsol+U relaxation (20 atoms, 45 k-points, spin-polarised, 7 steps): 23 s on 16 vCPUs (AMD EPYC).", "PBEsol+U single point with band energies, 3 runs (20 atoms, 160 k-points, spin-polarised): from 20 s (bands at 15 k-points) to 32 s (bands at 170 k-points) on 16 vCPUs (AMD EPYC), summing to 75 s.", "PBEsol+U DFPT permittivity and Born charges with their ground state (20 atoms, 72 k-points, further k-points of its own for the field's response, spin-polarised): 52 s on 16 vCPUs (AMD EPYC).", "phonopy, phonon spectrum and thermal properties from given force constants (10 atoms): 5 s on 4 vCPUs (AMD EPYC).", "phonopy, phonon spectrum and thermal properties from given force constants (10 atoms): 48 s on 1 vCPU (Intel Xeon).", "phonopy, phonon density of states from given force constants (10 atoms): 20 s on 1 vCPU (Intel Xeon).", "phonopy, phonon dispersion from given force constants (10 atoms): 1 s on 1 vCPU (Intel Xeon).", "Together these used 24 vCPU-hours."]}}